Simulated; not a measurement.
{"formula": "Pa2AmO7", "space_group": "R-3m", "property": "band gap", "method": {"name": "HSE06, without phonons or spin–orbit coupling", "program": "our DFT code", "known_error": "We have no test on such magnets, and in our tests on four magnetic dioxides of actinides HSE06 missed the measured gap by 0.3 eV on average."}, "notes": ["Whether the gap is direct is judged in the zone of the magnetic cell, which is twice as large as the crystal's primitive cell and folds its bands.", "With americium this gap may depend on the code: in our one test, of its diiodide, VASP's was 0.4 eV narrower than our DFT code's.", "Spin–orbit coupling, which is left out, splits a partly filled f shell, and may change this gap markedly.", "The remaining notes are on the crystal's structure and ground state.", "Nearly all the compounds of Am from which the hull is built are copies of like elements' compounds, so a missing competing phase is likelier than usual.", "Few compounds of Pa have been made, so a missing competing phase is likelier than usual.", "A partly filled 5f shell has several states in r²SCAN, and a calculation can end in one that is up to 0.1 eV per atom above the lowest, with another gap and another ranking of the magnetic orders. In our tests against measurement, r²SCAN bound trivalent americium too weakly, by about 0.8 eV for each Am atom, and tetravalent by 0.4. So it can make americium divalent where it really isn't.", "The ground state's moments on americium are the spins alone, without the orbital moments that spin–orbit coupling brings. In trivalent americium, the usual kind, the orbital moment cancels the spin, so americium may really have no moment.", "r²SCAN puts the filled 5f levels of americium too high and the empty ones too low, so the real gap may be much wider than r²SCAN's, as it was by 1.5 to 2 eV in our tests of three dioxides.", "r²SCAN can choose the wrong magnetic order, or give one to a crystal that really has none."], "caution": "The crystal's structure or ground state is in some doubt; see the notes after the results.", "structure": {"cell": {"a": 3.875, "c": 30.992}, "sites": [["Pa", "6c", 0, 0, 0.4326], ["Am", "3a", 0, 0, 0], ["O", "3b", 0, 0, 0.5], ["O", "6c", 0, 0, 0.0725], ["O", "6c", 0, 0, 0.222], ["O", "6c", 0, 0, 0.3581]], "relaxed_in": "r²SCAN", "starting_structure": "a guess, made by putting other elements into another crystal's structure, with its cell estimated from like compounds, by learned potentials and a fit to DFT's volumes"}, "values": {"band_gap_eV": 2.19, "gap_type": "indirect", "least_direct_gap_eV": 2.24, "band_gap_with_spin_orbit_eV": null}, "ground_state": {"method": "r²SCAN", "program": "our DFT code", "energy_above_hull_meV_per_atom": 21, "band_gap_eV": 0.36, "band_gap_with_spin_orbit_eV": 0.34, "magnetic_order": "antiferromagnetic", "kind_of_order_is_decided_in_this_method": false}, "notes_on_the_results": {"notes": ["HSE06 with spin–orbit coupling isn't set up here for magnets. The change that the coupling makes in r²SCAN would leave a gap of 2.16 eV, but what it does to this partly filled shell there needn't hold in HSE06.", "The remaining notes are on the crystal's structure and ground state.", "The magnetic order is undecided, since the states that were compared may fill their orbitals differently."]}, "run_times": {"this_property": ["Our DFT code, HSE06 single point with band energies, 2 runs (20 atoms, 30 k-points, bands at 7 k-points, spin-polarised): 9.4 to 11 min each on 16 vCPUs (Intel Xeon).", "Our DFT code, PBEsol+U single point, 2 runs (20 atoms, 12 k-points, spin-polarised): 58 s to 3.0 min each on 4 vCPUs (Intel Xeon).", "Our DFT code, PBEsol+U search for the lowest filling of the orbitals (20 atoms, 12 k-points, spin-polarised, light settings): 2.6 min on 4 vCPUs (Intel Xeon).", "Together these used 5.8 vCPU-hours."]}}